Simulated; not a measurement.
{"formula": "K3Pr(PO4)2", "space_group": "P2_1/m", "property": "lattice thermal conductivity", "of": {"temperature_K": 300}, "method": {"name": "harmonic phonons by finite displacements in r²SCAN", "program": "Our DFT code for the forces and phonopy 4.13 for the interpolation, with our own scripts for the force constants and sums", "known_error": "In our tests of r²SCAN, 11 of 136 crystals with a measured structure had an imaginary mode, and in 7 crystals whose lowest mode was at 20i to 73i cm⁻¹, VASP's lay within 9 cm⁻¹ of it."}, "notes": ["Our tests of these vibrations against measurement had no crystal with a partly filled 4f shell in the core.", "The remaining notes are on the crystal's structure and ground state.", "Pr is calculated as trivalent, with its 4f electrons held in the core, so their moment and levels are left out. Its PAW file is pslibrary's, regenerated with an added f projector that was set by agreement with VASP.", "Pr's filled 4f level can really lie above the anions' bands, and narrow the gap greatly.", "The gap in r²SCAN is usually too narrow, unless a real 4f level lies inside it."], "caution": "Some of these results are doubtful; see the notes after them.", "values": {"conductivity_W_per_m_K": null}, "structure": {"cell": {"a": 7.459, "b": 5.655, "c": 9.596, "beta": 90.76}, "sites": [["K", "2e", 0.0085, 0.25, 0.1897], ["K", "2e", 0.3003, 0.25, 0.9171], ["K", "2e", 0.8625, 0.25, 0.5951], ["Pr", "2e", 0.5073, 0.25, 0.2932], ["P", "2e", 0.3005, 0.25, 0.5749], ["P", "2e", 0.7374, 0.25, 0.9148], ["O", "2e", 0.216, 0.25, 0.4265], ["O", "2e", 0.5063, 0.25, 0.5576], ["O", "2e", 0.6805, 0.25, 0.0694], ["O", "2e", 0.9408, 0.25, 0.901], ["O", "4f", 0.2421, 0.0268, 0.6548], ["O", "4f", 0.3418, 0.5276, 0.1578]], "relaxed_in": "r²SCAN", "starting_structure": "a calculated one from the Materials Project"}, "ground_state": {"method": "r²SCAN", "program": "our DFT code", "energy_above_hull_meV_per_atom": 0, "magnetic_order_without_4f_moments": "none"}, "notes_on_the_results": {"notes": ["No conductivity was calculated, since the Boltzmann equation needs every phonon to be real.", "There are imaginary modes at 4 of the 8 wavevectors that were calculated. The lowest calculated mode is 61i cm⁻¹ at Γ. It has 73% of its kinetic energy on O and 15% on Pr, and moves the atoms mostly along b. O moves furthest. So the crystal would distort at 0 K, unless zero-point motion prevents it. Heat can make such a structure stable, which harmonic phonons can't show."]}, "run_times": {"this_property": ["Our DFT code, r²SCAN single point (28 atoms, 32 k-points): 23 s on 4 vCPUs (AMD EPYC).", "Our DFT code, r²SCAN single point, 214 runs: from 9 s (28 atoms, 32 k-points) to 40 s (56 atoms, 16 k-points) on 16 vCPUs, summing to 70 min.", "Our DFT code, r²SCAN DFPT permittivity and Born charges with their ground state (28 atoms, 24 k-points): 2.0 min on 16 vCPUs (AMD EPYC).", "phonopy, phonon spectrum and thermal properties from given force constants (28 atoms): 9 s on 4 vCPUs (AMD EPYC).", "phonopy, phonon density of states from given force constants (28 atoms): 4 s on 4 vCPUs (AMD EPYC).", "Together these used 19 vCPU-hours."]}}